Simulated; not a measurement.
{"material": "amorphous Sm₀.₇Mg₀.₃O₁.₃₅ on GaN", "family": "amorphous insulators on GaN and silicon carbide", "design": {"channel": "GaN", "host": "Sm", "guest": "Mg", "share": 0.3, "nitrogen": 0}, "what": "one periodic stack of amorphous Sm₀.₇Mg₀.₃O₁.₃₅ and GaN(0001), with two interfaces", "formula": "Ga120Mg14Sm32H18N120O71", "method": "Quenched from the melt with the learned potential PET-MAD, and partly relaxed in r²SCAN (our DFT code) with the channel's inner planes held. The barriers use this stack's line-up, HSE06 edges for the channel, and dielectric-dependent PBE0 edges for the vibrating glass. The channel is two mirrored halves, whose backs are capped with hydrogen and face each other across a gap.", "check_against_measurements": {"summary": "Barriers for holes were compared with 18 photoemission values from three groups, mostly of simple oxides on GaN. A change of insulator within one group's values was 0.63 eV off, against 1.03 eV for predicting no change, but among the metal oxides alone it was hardly better than predicting no change. Barriers for electrons failed the same check (1.6 eV off, no better than no change), and oxynitrides, the interface's own dipole and the other properties are unchecked.", "properties": {"barrier for holes": {"bar": "missed, with an error in a change of 0.63 eV, where 0.5 was allowed and predicting no change gives 1.03", "least_change_taken_as_resolved": "0.65 eV"}}, "failed": {"barrier for electrons": "an error in a change of 1.63 eV, against a bar of 0.50 and 1.60 for predicting no change"}}, "known_limit": "Against 12 measured cases on GaN and SiC, ten of this method's conduction edges were within about 0.8 eV, as often high as low. MgO's was about 3 eV too low, and that of an oxide of Al and Ti 1.5 eV too high. So a change in the barrier for electrons between insulators was no better than predicting none. Where our DFT code holds a lanthanide's 4f shell in the core, it uses pslibrary's PAW files with an added f projector. That projector was set by agreement with VASP, so a repeat in VASP isn't wholly independent.", "caveats": ["The learned potential treated Sm as Y. DFT has Sm with its 4f shell in the core, so the edges leave out any 4f levels.", "By our own rule, a cell is partly crystallised if its cations' strongest Bragg peak is over half a perfect crystal's. Glassy ones have 0.15 to 0.4 of it, and some lie between.", "The hybrid's gaps of these glasses can miss those of real films by about 2 eV either way. Silica's is 9.9 eV against a measured 8.9 (Afanas'ev and Stesmans, 2000), and MgO's barriers on GaN are 2.3 eV for holes and 0.1 for electrons, against a measured 1.2 and 2.8 (Supardan and colleagues, 2019)."], "quench_ps": 13.8, "partly_crystallised": false, "strongest_bragg_peak_of_the_cations": 0.455, "barriers_ev": {"electrons": 1.104, "holes": 1.063}, "r2scan_gap_at_one_k_point_ev": 2.427, "largest_force_left_ev_angstrom": 0.591, "structure_from_learned_potential": {"lattice_angstrom": [[9.567, 5.524, 0.0], [-9.567, 5.524, 0.0], [0.0, 0.0, 45.177]], "sites_fractional": [["Ga", 0.0015, 0.5026, 0.621], ["Ga", 0.1716, 0.8387, 0.6242], ["Ga", 0.0089, 0.0071, 0.6203], ["Ga", 0.1748, 0.334, 0.6197], ["Ga", 0.3342, 0.6663, 0.6122], ["Ga", 0.3405, 0.1727, 0.6221], ["Ga", 0.5082, 0.5041, 0.6235], ["Ga", 0.6664, 0.8317, 0.6209], ["Ga", 0.4933, 0.9926, 0.6207], ["Ga", 0.6704, 0.3408, 0.6199], ["Ga", 0.8368, 0.6687, 0.6225], ["Ga", 0.826, 0.1619, 0.6211], ["N", 0.1686, 0.6708, 0.607], ["N", 0.3327, 0.0016, 0.6071], ["N", 0.174, 0.1699, 0.6056], ["N", 0.341, 0.5027, 0.6064], ["N", 0.5019, 0.8328, 0.6055], ["N", 0.503, 0.3389, 0.6065], ["N", 0.6705, 0.6675, 0.607], ["N", 0.8347, 0.9998, 0.6073], ["N", 0.6612, 0.165, 0.6072], ["N", 0.8388, 0.505, 0.6063], ["N", 0.0045, 0.8349, 0.6079], ["N", 0.0008, 0.3321, 0.6082], ["Ga", 0.1647, 0.6679, 0.5629], ["Ga", 0.3326, 0.0003, 0.5641], ["Ga", 0.1679, 0.1665, 0.5632], ["Ga", 0.335, 0.4983, 0.5626], ["Ga", 0.5025, 0.8354, 0.5622], ["Ga", 0.5, 0.3338, 0.5638], ["Ga", 0.6672, 0.666, 0.5641], ["Ga", 0.8339, 0.0002, 0.5638], ["Ga", 0.666, 0.1668, 0.5638], ["Ga", 0.8337, 0.5011, 0.5635], ["Ga", 0.0005, 0.8332, 0.5645], ["Ga", 0.9997, 0.3329, 0.5642], ["N", 0.0, 0.5, 0.5494], ["N", 0.1667, 0.8333, 0.5494], ["N", 0.0, 0.0, 0.5494], ["N", 0.1667, 0.3333, 0.5494], ["N", 0.3333, 0.6667, 0.5494], ["N", 0.3333, 0.1667, 0.5494], ["N", 0.5, 0.5, 0.5494], ["N", 0.6667, 0.8333, 0.5494], ["N", 0.5, 0.0, 0.5494], ["N", 0.6667, 0.3333, 0.5494], ["N", 0.8333, 0.6667, 0.5494], ["N", 0.8333, 0.1667, 0.5494], ["Ga", 0.0, 0.5, 0.5061], ["Ga", 0.1667, 0.8333, 0.5061], ["Ga", 0.0, 0.0, 0.5061], ["Ga", 0.1667, 0.3333, 0.5061], ["Ga", 0.3333, 0.6667, 0.5061], ["Ga", 0.3333, 0.1667, 0.5061], ["Ga", 0.5, 0.5, 0.5061], ["Ga", 0.6667, 0.8333, 0.5061], ["Ga", 0.5, 0.0, 0.5061], ["Ga", 0.6667, 0.3333, 0.5061], ["Ga", 0.8333, 0.6667, 0.5061], ["Ga", 0.8333, 0.1667, 0.5061], ["N", 0.1667, 0.6667, 0.4919], ["N", 0.3333, 1.0, 0.4919], ["N", 0.1667, 0.1667, 0.4919], ["N", 0.3333, 0.5, 0.4919], ["N", 0.5, 0.8333, 0.4919], ["N", 0.5, 0.3333, 0.4919], ["N", 0.6667, 0.6667, 0.4919], ["N", 0.8333, 1.0, 0.4919], ["N", 0.6667, 0.1667, 0.4919], ["N", 0.8333, 0.5, 0.4919], ["N", 0.0, 0.8333, 0.4919], ["N", 1.0, 0.3333, 0.4919], ["Ga", 0.1667, 0.6667, 0.4486], ["Ga", 0.3333, 1.0, 0.4486], ["Ga", 0.1667, 0.1667, 0.4486], ["Ga", 0.3333, 0.5, 0.4486], ["Ga", 0.5, 0.8333, 0.4486], ["Ga", 0.5, 0.3333, 0.4486], ["Ga", 0.6667, 0.6667, 0.4486], ["Ga", 0.8333, 1.0, 0.4486], ["Ga", 0.6667, 0.1667, 0.4486], ["Ga", 0.8333, 0.5, 0.4486], ["Ga", 0.0, 0.8333, 0.4486], ["Ga", 1.0, 0.3333, 0.4486], ["N", 0.0, 0.5, 0.4344], ["N", 0.1667, 0.8333, 0.4344], ["N", 0.0, 0.0, 0.4344], ["N", 0.1667, 0.3333, 0.4344], ["N", 0.3333, 0.6667, 0.4344], ["N", 0.3333, 0.1667, 0.4344], ["N", 0.5, 0.5, 0.4344], ["N", 0.6667, 0.8333, 0.4344], ["N", 0.5, 0.0, 0.4344], ["N", 0.6667, 0.3333, 0.4344], ["N", 0.8333, 0.6667, 0.4344], ["N", 0.8333, 0.1667, 0.4344], ["Ga", 0.0, 0.5, 0.3911], ["Ga", 0.1667, 0.8333, 0.3911], ["Ga", 0.0, 0.0, 0.3911], ["Ga", 0.1667, 0.3333, 0.3911], ["Ga", 0.3333, 0.6667, 0.3911], ["Ga", 0.3333, 0.1667, 0.3911], ["Ga", 0.5, 0.5, 0.3911], ["Ga", 0.6667, 0.8333, 0.3911], ["Ga", 0.5, 0.0, 0.3911], ["Ga", 0.6667, 0.3333, 0.3911], ["Ga", 0.8333, 0.6667, 0.3911], ["Ga", 0.8333, 0.1667, 0.3911], ["N", 0.1667, 0.6667, 0.3769], ["N", 0.3333, 1.0, 0.3769], ["N", 0.1667, 0.1667, 0.3769], ["N", 0.3333, 0.5, 0.3769], ["N", 0.5, 0.8333, 0.3769], ["N", 0.5, 0.3333, 0.3769], ["N", 0.6667, 0.6667, 0.3769], ["N", 0.8333, 1.0, 0.3769], ["N", 0.6667, 0.1667, 0.3769], ["N", 0.8333, 0.5, 0.3769], ["N", 0.0, 0.8333, 0.3769], ["N", 1.0, 0.3333, 0.3769], ["H", 0.3333, 1.0, 0.3544], ["H", 0.1667, 0.1667, 0.3544], ["H", 0.3333, 0.5, 0.3544], ["H", 0.5, 0.8333, 0.3544], ["H", 0.6667, 0.6667, 0.3544], ["H", 0.6667, 0.1667, 0.3544], ["H", 0.8333, 0.5, 0.3544], ["H", 0.0, 0.8333, 0.3544], ["H", 1.0, 0.3333, 0.3544], ["Ga", 0.9988, 0.5027, 0.9989], ["Ga", 0.1671, 0.8314, 0.0001], ["Ga", 0.0031, 0.9973, 0.9999], ["Ga", 0.1624, 0.3253, 0.0009], ["Ga", 0.3329, 0.6618, 0.0088], ["Ga", 0.3362, 0.165, 0.9978], ["Ga", 0.5023, 0.4996, 0.9982], ["Ga", 0.6687, 0.8305, 0.9991], ["Ga", 0.4966, 0.9905, 0.0007], ["Ga", 0.6667, 0.3314, 0.999], ["Ga", 0.8307, 0.6665, 0.9982], ["Ga", 0.8322, 0.168, 0.0005], ["N", 0.1668, 0.6648, 0.0147], ["N", 0.3337, 0.9988, 0.014], ["N", 0.1699, 0.1628, 0.0143], ["N", 0.3322, 0.494, 0.0142], ["N", 0.5019, 0.8279, 0.0152], ["N", 0.4995, 0.3324, 0.013], ["N", 0.6646, 0.6649, 0.0141], ["N", 0.8341, 0.9989, 0.0134], ["N", 0.6623, 0.1619, 0.0141], ["N", 0.8324, 0.4995, 0.0135], ["N", 0.9992, 0.829, 0.014], ["N", 0.0002, 0.3363, 0.0142], ["Ga", 0.1645, 0.6663, 0.0585], ["Ga", 0.3333, 0.0007, 0.0572], ["Ga", 0.1675, 0.1655, 0.0573], ["Ga", 0.3338, 0.497, 0.0583], ["Ga", 0.5027, 0.8349, 0.0587], ["Ga", 0.4999, 0.3329, 0.0566], ["Ga", 0.6667, 0.6665, 0.057], ["Ga", 0.834, 0.0001, 0.057], ["Ga", 0.6665, 0.1668, 0.0572], ["Ga", 0.8328, 0.5002, 0.0568], ["Ga", 0.9993, 0.8324, 0.0571], ["Ga", 0.9999, 0.3342, 0.0573], ["N", 0.0, 0.5, 0.0717], ["N", 0.1667, 0.8333, 0.0717], ["N", 0.0, 0.0, 0.0717], ["N", 0.1667, 0.3333, 0.0717], ["N", 0.3333, 0.6667, 0.0717], ["N", 0.3333, 0.1667, 0.0717], ["N", 0.5, 0.5, 0.0717], ["N", 0.6667, 0.8333, 0.0717], ["N", 0.5, 0.0, 0.0717], ["N", 0.6667, 0.3333, 0.0717], ["N", 0.8333, 0.6667, 0.0717], ["N", 0.8333, 0.1667, 0.0717], ["Ga", 0.0, 0.5, 0.115], ["Ga", 0.1667, 0.8333, 0.115], ["Ga", 0.0, 0.0, 0.115], ["Ga", 0.1667, 0.3333, 0.115], ["Ga", 0.3333, 0.6667, 0.115], ["Ga", 0.3333, 0.1667, 0.115], ["Ga", 0.5, 0.5, 0.115], ["Ga", 0.6667, 0.8333, 0.115], ["Ga", 0.5, 0.0, 0.115], ["Ga", 0.6667, 0.3333, 0.115], ["Ga", 0.8333, 0.6667, 0.115], ["Ga", 0.8333, 0.1667, 0.115], ["N", 0.1667, 0.6667, 0.1291], ["N", 0.3333, 1.0, 0.1291], ["N", 0.1667, 0.1667, 0.1291], ["N", 0.3333, 0.5, 0.1291], ["N", 0.5, 0.8333, 0.1291], ["N", 0.5, 0.3333, 0.1291], ["N", 0.6667, 0.6667, 0.1291], ["N", 0.8333, 1.0, 0.1291], ["N", 0.6667, 0.1667, 0.1291], ["N", 0.8333, 0.5, 0.1291], ["N", 0.0, 0.8333, 0.1291], ["N", 1.0, 0.3333, 0.1291], ["Ga", 0.1667, 0.6667, 0.1725], ["Ga", 0.3333, 1.0, 0.1725], ["Ga", 0.1667, 0.1667, 0.1725], ["Ga", 0.3333, 0.5, 0.1725], ["Ga", 0.5, 0.8333, 0.1725], ["Ga", 0.5, 0.3333, 0.1725], ["Ga", 0.6667, 0.6667, 0.1725], ["Ga", 0.8333, 1.0, 0.1725], ["Ga", 0.6667, 0.1667, 0.1725], ["Ga", 0.8333, 0.5, 0.1725], ["Ga", 0.0, 0.8333, 0.1725], ["Ga", 1.0, 0.3333, 0.1725], ["N", 0.0, 0.5, 0.1866], ["N", 0.1667, 0.8333, 0.1866], ["N", 0.0, 0.0, 0.1866], ["N", 0.1667, 0.3333, 0.1866], ["N", 0.3333, 0.6667, 0.1866], ["N", 0.3333, 0.1667, 0.1866], ["N", 0.5, 0.5, 0.1866], ["N", 0.6667, 0.8333, 0.1866], ["N", 0.5, 0.0, 0.1866], ["N", 0.6667, 0.3333, 0.1866], ["N", 0.8333, 0.6667, 0.1866], ["N", 0.8333, 0.1667, 0.1866], ["Ga", 0.0, 0.5, 0.23], ["Ga", 0.1667, 0.8333, 0.23], ["Ga", 0.0, 0.0, 0.23], ["Ga", 0.1667, 0.3333, 0.23], ["Ga", 0.3333, 0.6667, 0.23], ["Ga", 0.3333, 0.1667, 0.23], ["Ga", 0.5, 0.5, 0.23], ["Ga", 0.6667, 0.8333, 0.23], ["Ga", 0.5, 0.0, 0.23], ["Ga", 0.6667, 0.3333, 0.23], ["Ga", 0.8333, 0.6667, 0.23], ["Ga", 0.8333, 0.1667, 0.23], ["N", 0.1667, 0.6667, 0.2441], ["N", 0.3333, 1.0, 0.2441], ["N", 0.1667, 0.1667, 0.2441], ["N", 0.3333, 0.5, 0.2441], ["N", 0.5, 0.8333, 0.2441], ["N", 0.5, 0.3333, 0.2441], ["N", 0.6667, 0.6667, 0.2441], ["N", 0.8333, 1.0, 0.2441], ["N", 0.6667, 0.1667, 0.2441], ["N", 0.8333, 0.5, 0.2441], ["N", 0.0, 0.8333, 0.2441], ["N", 1.0, 0.3333, 0.2441], ["H", 0.3333, 1.0, 0.2667], ["H", 0.1667, 0.1667, 0.2667], ["H", 0.3333, 0.5, 0.2667], ["H", 0.5, 0.8333, 0.2667], ["H", 0.6667, 0.6667, 0.2667], ["H", 0.6667, 0.1667, 0.2667], ["H", 0.8333, 0.5, 0.2667], ["H", 0.0, 0.8333, 0.2667], ["H", 1.0, 0.3333, 0.2667], ["O", 0.2011, 0.2012, 0.7192], ["O", 0.6579, 0.0216, 0.9069], ["Sm", 0.2021, 0.0327, 0.6921], ["O", 0.6659, 0.3235, 0.9583], ["Sm", 0.3336, 0.8836, 0.8557], ["O", 0.4777, 0.9615, 0.6607], ["O", 0.5095, 0.0381, 0.7776], ["Mg", 0.8323, 0.8827, 0.8136], ["O", 0.8363, 0.6714, 0.6637], ["O", 0.829, 0.059, 0.8418], ["Sm", 0.8083, 0.506, 0.9303], ["O", 0.5136, 0.5081, 0.6646], ["O", 0.4025, 0.4236, 0.8845], ["O", 0.4841, 0.8283, 0.7208], ["Sm", 0.8879, 0.7425, 0.8725], ["O", 0.702, 0.7034, 0.7207], ["O", 0.8213, 0.5214, 0.7207], ["Sm", 0.228, 0.5437, 0.7434], ["O", 0.1535, 0.3045, 0.9609], ["Mg", 0.9972, 0.7123, 0.8009], ["Mg", 0.6499, 0.0357, 0.8109], ["O", 0.3247, 0.9315, 0.9048], ["O", 0.3577, 0.2112, 0.7793], ["Sm", 0.1918, 0.701, 0.9244], ["Sm", 0.1692, 0.5834, 0.8181], ["O", 0.4743, 0.5216, 0.7748], ["Mg", 0.0077, 0.5453, 0.8717], ["O", 0.0102, 0.9923, 0.9591], ["O", 0.1619, 0.21, 0.832], ["Sm", 0.8477, 0.874, 0.6835], ["O", 0.5159, 0.8777, 0.8382], ["O", 0.8011, 0.6589, 0.9585], ["O", 0.3508, 0.5516, 0.834], ["O", 0.9987, 0.9119, 0.8389], ["Sm", 0.5211, 0.676, 0.6968], ["O", 0.8407, 0.1797, 0.9602], ["O", 0.4903, 0.5058, 0.9577], ["Sm", 0.0097, 0.3247, 0.6774], ["O", 0.867, 0.9081, 0.8955], ["O", 0.9889, 0.0379, 0.7838], ["Sm", 0.0073, 0.6629, 0.6929], ["O", 0.3668, 0.0173, 0.7198], ["O", 0.3576, 0.1888, 0.6625], ["O", 0.6832, 0.726, 0.842], ["Sm", 0.7761, 0.2131, 0.8763], ["O", 0.3229, 0.6893, 0.7805], ["Mg", 0.5795, 0.5431, 0.864], ["O", 0.0236, 0.3688, 0.7244], ["O", 0.8431, 0.1902, 0.7741], ["Sm", 0.8475, 0.371, 0.7489], ["O", 0.1941, 0.7053, 0.7219], ["Sm", 0.6597, 0.8719, 0.8718], ["Sm", 0.6622, 0.5332, 0.754], ["Mg", 0.5066, 0.1904, 0.805], ["O", 0.3456, 0.159, 0.9554], ["O", 0.1959, 0.7961, 0.8167], ["O", 0.6691, 0.2026, 0.8315], ["Sm", 0.0157, 0.3551, 0.9347], ["O", 0.9714, 0.387, 0.8405], ["O", 0.3465, 0.4869, 0.7161], ["Mg", 0.3346, 0.5674, 0.8806], ["O", 0.817, 0.6993, 0.7859], ["O", 0.5109, 0.7184, 0.9027], ["O", 0.1053, 0.8703, 0.7707], ["Sm", 0.5305, 0.1299, 0.9344], ["O", 0.2134, 0.6553, 0.8688], ["O", 0.8071, 0.165, 0.6621], ["O", 0.9776, 0.5242, 0.7863], ["O", 0.6684, 0.8312, 0.9574], ["Sm", 0.9132, 0.8569, 0.7513], ["O", 0.6809, 0.3569, 0.6601], ["Mg", 0.358, 0.3424, 0.7445], ["Sm", 0.4203, 0.235, 0.8713], ["Sm", 0.0353, 0.0954, 0.8709], ["O", 0.0078, 0.8533, 0.7102], ["O", 0.2269, 0.512, 0.9188], ["O", 0.5441, 0.3889, 0.8342], ["Sm", 0.3221, 0.3595, 0.9307], ["O", 0.6869, 0.897, 0.787], ["Mg", 0.5079, 0.1894, 0.7441], ["O", 0.1659, 0.365, 0.7792], ["Mg", 0.3491, 0.858, 0.6939], ["O", 0.5958, 0.2456, 0.8935], ["Mg", 0.6745, 0.4936, 0.6862], ["O", 0.4819, 0.949, 0.9611], ["O", 0.1965, 0.3495, 0.6597], ["Sm", 0.511, 0.7077, 0.8033], ["O", 0.0188, 0.5107, 0.6616], ["Sm", 0.7845, 0.4201, 0.8184], ["O", 0.9203, 0.6096, 0.8417], ["O", 0.5191, 0.3606, 0.7214], ["Mg", 0.5369, 0.8569, 0.9329], ["Mg", 0.6437, 0.6594, 0.9349], ["O", 0.6518, 0.8162, 0.6611], ["O", 0.006, 0.5266, 0.9578], ["Sm", 0.351, 0.3744, 0.8106], ["Sm", 0.6107, 0.1614, 0.6799], ["O", 0.8547, 0.0042, 0.7243], ["Sm", 0.1666, 0.9779, 0.9324], ["O", 0.8961, 0.4068, 0.9007], ["O", 0.1845, 0.838, 0.6653], ["Sm", 0.0295, 0.1869, 0.7456], ["O", 0.9557, 0.191, 0.9009], ["O", 0.7053, 0.5879, 0.8987], ["O", 0.0153, 0.6989, 0.9032], ["O", 0.6625, 0.3479, 0.7763], ["Sm", 0.9817, 0.2298, 0.8116], ["Sm", 0.1706, 0.0277, 0.8065], ["Sm", 0.8519, 0.017, 0.936], ["O", 0.2188, 0.1436, 0.8987], ["O", 0.0291, 0.0238, 0.6606], ["O", 0.3557, 0.0807, 0.8362], ["Sm", 0.2976, 0.8649, 0.7604], ["Mg", 0.346, 0.3479, 0.6841], ["O", 0.6756, 0.1852, 0.725], ["Sm", 0.6642, 0.9962, 0.7455], ["O", 0.1775, 0.824, 0.9601]]}, "structure_after_r2scan": {"lattice_angstrom": [[9.567, 5.524, 0.0], [-9.567, 5.524, 0.0], [0.0, 0.0, 45.177]], "sites_fractional": [["Ga", 0.002, 0.5022, 0.6212], ["Ga", 0.1716, 0.8405, 0.6236], ["Ga", 0.0097, 0.0081, 0.6186], ["Ga", 0.1751, 0.3356, 0.6184], ["Ga", 0.3347, 0.6684, 0.612], ["Ga", 0.3392, 0.1726, 0.6208], ["Ga", 0.5074, 0.5047, 0.621], ["Ga", 0.6651, 0.8311, 0.6173], ["Ga", 0.4963, 0.9944, 0.6222], ["Ga", 0.674, 0.3426, 0.6196], ["Ga", 0.8377, 0.6737, 0.6205], ["Ga", 0.8287, 0.16, 0.6219], ["N", 0.1684, 0.6715, 0.607], ["N", 0.335, 0.0027, 0.6071], ["N", 0.1757, 0.172, 0.6046], ["N", 0.3413, 0.5053, 0.6051], ["N", 0.5001, 0.8361, 0.6046], ["N", 0.5043, 0.3382, 0.606], ["N", 0.6698, 0.6671, 0.6051], ["N", 0.8355, 0.9994, 0.6059], ["N", 0.6645, 0.1659, 0.6079], ["N", 0.8411, 0.5076, 0.6059], ["N", 0.007, 0.8379, 0.6067], ["N", 0.0008, 0.3322, 0.6077], ["Ga", 0.1643, 0.6678, 0.5631], ["Ga", 0.3332, 0.0003, 0.5643], ["Ga", 0.1683, 0.1669, 0.5626], ["Ga", 0.3349, 0.499, 0.5622], ["Ga", 0.5016, 0.836, 0.5618], ["Ga", 0.5001, 0.3335, 0.5636], ["Ga", 0.6671, 0.6658, 0.5629], ["Ga", 0.8343, 0.0007, 0.5632], ["Ga", 0.6662, 0.1664, 0.5644], ["Ga", 0.834, 0.5012, 0.5634], ["Ga", 0.001, 0.8335, 0.5639], ["Ga", 0.9992, 0.3327, 0.5642], ["N", 0.0, 0.5, 0.5494], ["N", 0.1667, 0.8333, 0.5494], ["N", 0.0, 0.0, 0.5494], ["N", 0.1667, 0.3333, 0.5494], ["N", 0.3333, 0.6667, 0.5494], ["N", 0.3333, 0.1667, 0.5494], ["N", 0.5, 0.5, 0.5494], ["N", 0.6667, 0.8333, 0.5494], ["N", 0.5, 0.0, 0.5494], ["N", 0.6667, 0.3333, 0.5494], ["N", 0.8333, 0.6667, 0.5494], ["N", 0.8333, 0.1667, 0.5494], ["Ga", 0.0, 0.5, 0.5061], ["Ga", 0.1667, 0.8333, 0.5061], ["Ga", 0.0, 0.0, 0.5061], ["Ga", 0.1667, 0.3333, 0.5061], ["Ga", 0.3333, 0.6667, 0.5061], ["Ga", 0.3333, 0.1667, 0.5061], ["Ga", 0.5, 0.5, 0.5061], ["Ga", 0.6667, 0.8333, 0.5061], ["Ga", 0.5, 0.0, 0.5061], ["Ga", 0.6667, 0.3333, 0.5061], ["Ga", 0.8333, 0.6667, 0.5061], ["Ga", 0.8333, 0.1667, 0.5061], ["N", 0.1667, 0.6667, 0.4919], ["N", 0.3333, 1.0, 0.4919], ["N", 0.1667, 0.1667, 0.4919], ["N", 0.3333, 0.5, 0.4919], ["N", 0.5, 0.8333, 0.4919], ["N", 0.5, 0.3333, 0.4919], ["N", 0.6667, 0.6667, 0.4919], ["N", 0.8333, 1.0, 0.4919], ["N", 0.6667, 0.1667, 0.4919], ["N", 0.8333, 0.5, 0.4919], ["N", 0.0, 0.8333, 0.4919], ["N", 1.0, 0.3333, 0.4919], ["Ga", 0.1667, 0.6667, 0.4486], ["Ga", 0.3333, 1.0, 0.4486], ["Ga", 0.1667, 0.1667, 0.4486], ["Ga", 0.3333, 0.5, 0.4486], ["Ga", 0.5, 0.8333, 0.4486], ["Ga", 0.5, 0.3333, 0.4486], ["Ga", 0.6667, 0.6667, 0.4486], ["Ga", 0.8333, 1.0, 0.4486], ["Ga", 0.6667, 0.1667, 0.4486], ["Ga", 0.8333, 0.5, 0.4486], ["Ga", 0.0, 0.8333, 0.4486], ["Ga", 1.0, 0.3333, 0.4486], ["N", 0.0, 0.5, 0.4344], ["N", 0.1667, 0.8333, 0.4344], ["N", 0.0, 0.0, 0.4344], ["N", 0.1667, 0.3333, 0.4344], ["N", 0.3333, 0.6667, 0.4344], ["N", 0.3333, 0.1667, 0.4344], ["N", 0.5, 0.5, 0.4344], ["N", 0.6667, 0.8333, 0.4344], ["N", 0.5, 0.0, 0.4344], ["N", 0.6667, 0.3333, 0.4344], ["N", 0.8333, 0.6667, 0.4344], ["N", 0.8333, 0.1667, 0.4344], ["Ga", 0.0, 0.5, 0.3911], ["Ga", 0.1667, 0.8333, 0.3911], ["Ga", 0.0, 0.0, 0.3911], ["Ga", 0.1667, 0.3333, 0.3911], ["Ga", 0.3333, 0.6667, 0.3911], ["Ga", 0.3333, 0.1667, 0.3911], ["Ga", 0.5, 0.5, 0.3911], ["Ga", 0.6667, 0.8333, 0.3911], ["Ga", 0.5, 0.0, 0.3911], ["Ga", 0.6667, 0.3333, 0.3911], ["Ga", 0.8333, 0.6667, 0.3911], ["Ga", 0.8333, 0.1667, 0.3911], ["N", 0.1667, 0.6667, 0.3769], ["N", 0.3333, 1.0, 0.3769], ["N", 0.1667, 0.1667, 0.3769], ["N", 0.3333, 0.5, 0.3769], ["N", 0.5, 0.8333, 0.3769], ["N", 0.5, 0.3333, 0.3769], ["N", 0.6667, 0.6667, 0.3769], ["N", 0.8333, 1.0, 0.3769], ["N", 0.6667, 0.1667, 0.3769], ["N", 0.8333, 0.5, 0.3769], ["N", 0.0, 0.8333, 0.3769], ["N", 1.0, 0.3333, 0.3769], ["H", 0.3333, 1.0, 0.3544], ["H", 0.1667, 0.1667, 0.3544], ["H", 0.3333, 0.5, 0.3544], ["H", 0.5, 0.8333, 0.3544], ["H", 0.6667, 0.6667, 0.3544], ["H", 0.6667, 0.1667, 0.3544], ["H", 0.8333, 0.5, 0.3544], ["H", 0.0, 0.8333, 0.3544], ["H", 1.0, 0.3333, 0.3544], ["Ga", 0.9931, 0.5034, 0.0007], ["Ga", 0.1665, 0.8342, 0.0009], ["Ga", 0.9969, 0.9989, 0.0025], ["Ga", 0.1611, 0.3261, 0.0025], ["Ga", 0.3303, 0.6633, 0.0087], ["Ga", 0.3291, 0.1646, 0.9995], ["Ga", 0.501, 0.499, 0.9997], ["Ga", 0.6615, 0.8294, 0.999], ["Ga", 0.4971, 0.9939, 0.0022], ["Ga", 0.6602, 0.3281, 0.0011], ["Ga", 0.8291, 0.6691, 0.9975], ["Ga", 0.8287, 0.1675, 0.002], ["N", 0.1644, 0.6658, 0.0152], ["N", 0.3325, 0.0002, 0.015], ["N", 0.1649, 0.163, 0.0161], ["N", 0.3314, 0.4962, 0.0146], ["N", 0.4986, 0.828, 0.016], ["N", 0.4944, 0.3314, 0.0146], ["N", 0.6636, 0.6669, 0.0142], ["N", 0.8262, 0.9968, 0.0145], ["N", 0.6614, 0.1628, 0.0158], ["N", 0.8262, 0.5004, 0.0142], ["N", 0.9969, 0.8295, 0.0144], ["N", 0.9982, 0.3372, 0.0148], ["Ga", 0.1644, 0.6667, 0.0586], ["Ga", 0.3331, 0.0008, 0.0575], ["Ga", 0.1671, 0.1657, 0.0582], ["Ga", 0.3338, 0.4978, 0.0583], ["Ga", 0.5024, 0.8346, 0.0589], ["Ga", 0.4989, 0.3326, 0.0572], ["Ga", 0.667, 0.667, 0.0569], ["Ga", 0.8321, 0.9993, 0.0574], ["Ga", 0.6662, 0.1668, 0.058], ["Ga", 0.8317, 0.5007, 0.057], ["Ga", 0.9986, 0.832, 0.0572], ["Ga", 0.9996, 0.3341, 0.0576], ["N", 0.0, 0.5, 0.0717], ["N", 0.1667, 0.8333, 0.0717], ["N", 0.0, 0.0, 0.0717], ["N", 0.1667, 0.3333, 0.0717], ["N", 0.3333, 0.6667, 0.0717], ["N", 0.3333, 0.1667, 0.0717], ["N", 0.5, 0.5, 0.0717], ["N", 0.6667, 0.8333, 0.0717], ["N", 0.5, 0.0, 0.0717], ["N", 0.6667, 0.3333, 0.0717], ["N", 0.8333, 0.6667, 0.0717], ["N", 0.8333, 0.1667, 0.0717], ["Ga", 0.0, 0.5, 0.115], ["Ga", 0.1667, 0.8333, 0.115], ["Ga", 0.0, 0.0, 0.115], ["Ga", 0.1667, 0.3333, 0.115], ["Ga", 0.3333, 0.6667, 0.115], ["Ga", 0.3333, 0.1667, 0.115], ["Ga", 0.5, 0.5, 0.115], ["Ga", 0.6667, 0.8333, 0.115], ["Ga", 0.5, 0.0, 0.115], ["Ga", 0.6667, 0.3333, 0.115], ["Ga", 0.8333, 0.6667, 0.115], ["Ga", 0.8333, 0.1667, 0.115], ["N", 0.1667, 0.6667, 0.1291], ["N", 0.3333, 1.0, 0.1291], ["N", 0.1667, 0.1667, 0.1291], ["N", 0.3333, 0.5, 0.1291], ["N", 0.5, 0.8333, 0.1291], ["N", 0.5, 0.3333, 0.1291], ["N", 0.6667, 0.6667, 0.1291], ["N", 0.8333, 1.0, 0.1291], ["N", 0.6667, 0.1667, 0.1291], ["N", 0.8333, 0.5, 0.1291], ["N", 0.0, 0.8333, 0.1291], ["N", 1.0, 0.3333, 0.1291], ["Ga", 0.1667, 0.6667, 0.1725], ["Ga", 0.3333, 1.0, 0.1725], ["Ga", 0.1667, 0.1667, 0.1725], ["Ga", 0.3333, 0.5, 0.1725], ["Ga", 0.5, 0.8333, 0.1725], ["Ga", 0.5, 0.3333, 0.1725], ["Ga", 0.6667, 0.6667, 0.1725], ["Ga", 0.8333, 1.0, 0.1725], ["Ga", 0.6667, 0.1667, 0.1725], ["Ga", 0.8333, 0.5, 0.1725], ["Ga", 0.0, 0.8333, 0.1725], ["Ga", 1.0, 0.3333, 0.1725], ["N", 0.0, 0.5, 0.1866], ["N", 0.1667, 0.8333, 0.1866], ["N", 0.0, 0.0, 0.1866], ["N", 0.1667, 0.3333, 0.1866], ["N", 0.3333, 0.6667, 0.1866], ["N", 0.3333, 0.1667, 0.1866], ["N", 0.5, 0.5, 0.1866], ["N", 0.6667, 0.8333, 0.1866], ["N", 0.5, 0.0, 0.1866], ["N", 0.6667, 0.3333, 0.1866], ["N", 0.8333, 0.6667, 0.1866], ["N", 0.8333, 0.1667, 0.1866], ["Ga", 0.0, 0.5, 0.23], ["Ga", 0.1667, 0.8333, 0.23], ["Ga", 0.0, 0.0, 0.23], ["Ga", 0.1667, 0.3333, 0.23], ["Ga", 0.3333, 0.6667, 0.23], ["Ga", 0.3333, 0.1667, 0.23], ["Ga", 0.5, 0.5, 0.23], ["Ga", 0.6667, 0.8333, 0.23], ["Ga", 0.5, 0.0, 0.23], ["Ga", 0.6667, 0.3333, 0.23], ["Ga", 0.8333, 0.6667, 0.23], ["Ga", 0.8333, 0.1667, 0.23], ["N", 0.1667, 0.6667, 0.2441], ["N", 0.3333, 1.0, 0.2441], ["N", 0.1667, 0.1667, 0.2441], ["N", 0.3333, 0.5, 0.2441], ["N", 0.5, 0.8333, 0.2441], ["N", 0.5, 0.3333, 0.2441], ["N", 0.6667, 0.6667, 0.2441], ["N", 0.8333, 1.0, 0.2441], ["N", 0.6667, 0.1667, 0.2441], ["N", 0.8333, 0.5, 0.2441], ["N", 0.0, 0.8333, 0.2441], ["N", 1.0, 0.3333, 0.2441], ["H", 0.3333, 1.0, 0.2667], ["H", 0.1667, 0.1667, 0.2667], ["H", 0.3333, 0.5, 0.2667], ["H", 0.5, 0.8333, 0.2667], ["H", 0.6667, 0.6667, 0.2667], ["H", 0.6667, 0.1667, 0.2667], ["H", 0.8333, 0.5, 0.2667], ["H", 0.0, 0.8333, 0.2667], ["H", 1.0, 0.3333, 0.2667], ["O", 0.1583, 0.2024, 0.7184], ["O", 0.6521, 0.0233, 0.9078], ["Sm", 0.1792, 0.036, 0.6934], ["O", 0.6419, 0.3047, 0.9614], ["Sm", 0.2736, 0.8985, 0.8597], ["O", 0.4716, 0.9669, 0.6623], ["O", 0.4834, 0.0531, 0.7781], ["Mg", 0.8142, 0.9321, 0.8191], ["O", 0.8327, 0.6901, 0.6606], ["O", 0.776, 0.0712, 0.8416], ["Sm", 0.7709, 0.4819, 0.9317], ["O", 0.5134, 0.5105, 0.6617], ["O", 0.3521, 0.402, 0.881], ["O", 0.4459, 0.8112, 0.7216], ["Sm", 0.8571, 0.7603, 0.8732], ["O", 0.6734, 0.7147, 0.7179], ["O", 0.7883, 0.527, 0.7171], ["Sm", 0.2353, 0.5621, 0.7434], ["O", 0.1587, 0.3083, 0.9628], ["Mg", 0.968, 0.7173, 0.7991], ["Mg", 0.6115, 0.0517, 0.8118], ["O", 0.3526, 0.8987, 0.9072], ["O", 0.3274, 0.2132, 0.777], ["Sm", 0.1675, 0.6885, 0.9247], ["Sm", 0.1641, 0.6052, 0.8175], ["O", 0.4258, 0.5101, 0.7695], ["Mg", 0.9902, 0.5706, 0.8705], ["O", 0.9909, 0.0003, 0.9628], ["O", 0.125, 0.2242, 0.8299], ["Sm", 0.8319, 0.9169, 0.681], ["O", 0.4547, 0.9051, 0.837], ["O", 0.8037, 0.6706, 0.9576], ["O", 0.364, 0.5812, 0.8372], ["O", 0.979, 0.943, 0.8417], ["Sm", 0.495, 0.6805, 0.6914], ["O", 0.8366, 0.1819, 0.9622], ["O", 0.4984, 0.5011, 0.9592], ["Sm", 0.0199, 0.3217, 0.6794], ["O", 0.9397, 0.9452, 0.9032], ["O", 0.9496, 0.0405, 0.7858], ["Sm", 0.9916, 0.666, 0.6916], ["O", 0.3546, 0.0223, 0.7194], ["O", 0.3551, 0.1883, 0.6615], ["O", 0.6713, 0.7606, 0.8438], ["Sm", 0.7784, 0.2347, 0.8787], ["O", 0.3269, 0.7121, 0.7819], ["Mg", 0.5387, 0.5759, 0.8667], ["O", 0.015, 0.3897, 0.7258], ["O", 0.808, 0.2008, 0.7751], ["Sm", 0.8321, 0.389, 0.7482], ["O", 0.1717, 0.7145, 0.723], ["Sm", 0.5862, 0.8812, 0.8685], ["Sm", 0.6227, 0.5265, 0.7485], ["Mg", 0.4726, 0.194, 0.8036], ["O", 0.3211, 0.1551, 0.9585], ["O", 0.1702, 0.8168, 0.8139], ["O", 0.6205, 0.2235, 0.8353], ["Sm", 0.0141, 0.3585, 0.938], ["O", 0.9323, 0.4047, 0.8432], ["O", 0.3306, 0.4803, 0.7122], ["Mg", 0.3032, 0.5621, 0.8816], ["O", 0.7666, 0.6759, 0.7846], ["O", 0.5016, 0.7043, 0.9011], ["O", 0.0636, 0.8692, 0.7687], ["Sm", 0.4831, 0.1127, 0.9348], ["O", 0.1929, 0.6551, 0.868], ["O", 0.8263, 0.1426, 0.6622], ["O", 0.9573, 0.5382, 0.7869], ["O", 0.6431, 0.8209, 0.9573], ["Sm", 0.8683, 0.8556, 0.7511], ["O", 0.688, 0.3701, 0.6593], ["Mg", 0.3252, 0.3309, 0.7415], ["Sm", 0.4635, 0.2742, 0.8693], ["Sm", 0.0836, 0.134, 0.8747], ["O", 0.9756, 0.8597, 0.709], ["O", 0.2305, 0.5188, 0.9219], ["O", 0.5436, 0.4449, 0.834], ["Sm", 0.3261, 0.3555, 0.932], ["O", 0.6623, 0.9156, 0.7891], ["Mg", 0.4852, 0.1917, 0.7459], ["O", 0.1403, 0.3968, 0.7838], ["Mg", 0.3297, 0.8596, 0.6943], ["O", 0.6175, 0.2775, 0.9008], ["Mg", 0.6809, 0.521, 0.6798], ["O", 0.4873, 0.9546, 0.9633], ["O", 0.2094, 0.3599, 0.6575], ["Sm", 0.5174, 0.7015, 0.8003], ["O", 0.0187, 0.5093, 0.6615], ["Sm", 0.7508, 0.4467, 0.818], ["O", 0.9091, 0.6405, 0.8411], ["O", 0.4751, 0.3304, 0.717], ["Mg", 0.5098, 0.8502, 0.9318], ["Mg", 0.6318, 0.66, 0.9359], ["O", 0.6335, 0.8167, 0.6564], ["O", 0.9901, 0.5274, 0.9605], ["Sm", 0.3251, 0.3805, 0.8124], ["Sm", 0.5488, 0.1778, 0.6827], ["O", 0.8277, 0.0207, 0.7248], ["Sm", 0.115, 0.9534, 0.9328], ["O", 0.9173, 0.4452, 0.9035], ["O", 0.1769, 0.8426, 0.6646], ["Sm", 0.001, 0.199, 0.7494], ["O", 0.9571, 0.2052, 0.9001], ["O", 0.6707, 0.5784, 0.8988], ["O", 0.0349, 0.7496, 0.8983], ["O", 0.6269, 0.3506, 0.7752], ["Sm", 0.9478, 0.2535, 0.8141], ["Sm", 0.1377, 0.0322, 0.8049], ["Sm", 0.8288, 0.0133, 0.9351], ["O", 0.2637, 0.1276, 0.8996], ["O", 0.032, 0.0369, 0.6581], ["O", 0.3256, 0.1143, 0.8363], ["Sm", 0.2685, 0.8694, 0.7622], ["Mg", 0.3533, 0.3541, 0.6819], ["O", 0.6524, 0.1964, 0.7252], ["Sm", 0.6282, 0.0005, 0.7453], ["O", 0.1752, 0.8284, 0.9611]]}, "definitions": "The barrier for holes is the channel's valence edge less the insulator's, and that for electrons is the insulator's conduction edge less the channel's. By our own rule, the glass's valence edge passes over one filled level for every 20 anions, which in oxides usually puts it 0.2 to 0.7 eV under the highest, and with nitrogen can put it further. Its conduction edge passes over up to as many empty levels that are spread over fewer than ten atoms.", "run_times": ["r²SCAN and HSE06 on the channel's crystal in our DFT code (4 atoms): 11 s on 16 vCPUs (Intel Xeon).", "melt, quench and vibrations of the glass with PET-MAD, 6 runs (101 atoms): 1,497 to 2,161 s each on 4 vCPUs (AMD EPYC).", "r²SCAN relaxation of the glass in our DFT code, 6 runs (101 atoms): 133 to 347 s each on 16 vCPUs (Intel Xeon).", "levels of the glass in our DFT code, once with HSE06 and twice with dielectric-dependent PBE0, 6 runs (101 atoms): 343 to 809 s each on 16 vCPUs (Intel Xeon).", "melt and quench of the insulator on the channel with PET-MAD, 10 runs (285 atoms): 1,226 to 1,801 s each on 16 vCPUs (AMD EPYC, Intel Xeon).", "r²SCAN relaxation of the stack in our DFT code, 10 runs (375 atoms): 490 to 1,207 s each on 16 vCPUs (Intel Xeon)."]}